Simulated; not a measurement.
{"series": "Permittivity and gap: a (hkl) superlattice of rutile TiO₂ and HfO₂, with 5 and 1 planes of cations in turn, stress-free", "what_changes": "the layers' plane", "about": "These values are gathered from the members' own records, and the series may have further members that aren't given here. A pair of members is compared in the methods that have both. The methods disagree on it if two put it in opposite orders, each by more than any stated margin, and it's otherwise too close to tell if one is within that margin. Signs are counted likewise. A percentage is null where the mean size is within the margin. Agreement between methods doesn't show that they're right.", "quantities": [{"quantity": "1000 over the static permittivity normal to the layers", "methods_and_checks": ["DFT in VASP at 0 K, in small ordered cells, from structures that the learned potential PET-MAD proposed. Each functional has its own relaxations. A ferroelectric cell's permittivity is that of one frozen domain. So a dopant or strain that makes it more polar can lower it here, and yet raise it at room temperature, by bringing the Curie point nearer. No such permittivity has a check against measurements. Of the checks against measurements that bear on such cells, r²SCAN+rVV10 passed 1 and missed 2, as the members' records say. None was of a superlattice. Undoped rutile TiO₂ is much too soft here. Its permittivity in r²SCAN+rVV10 is about 270 along a and 440 along c, against a measured 90 and 167 at room temperature, and 115 and 251 at 4 K (Samara and Peercy). So it probably turns polar too readily with strain or dopants. In PBEsol even the stress-free crystal distorts, by its vibration at (½, ½, ¼), which the real one doesn't."], "members": [{"note": "Its own record lists a doubt.", "r²SCAN+rVV10": 2.0, "PBEsol": 1.1, "LDA": 3.0}, {"note": "By formal charges, its ions' shifts give a polarisation in µC/cm² of 9.7 in r²SCAN+rVV10, 18.9 in PBEsol and 0 in the LDA. Its own record lists a doubt.", "r²SCAN+rVV10": 9.6, "PBEsol": 11.1, "LDA": 9.2}]}, {"quantity": "1000 over the mean static permittivity", "methods_and_checks": ["DFT in VASP at 0 K, in small ordered cells, from structures that the learned potential PET-MAD proposed. Each functional has its own relaxations. A ferroelectric cell's permittivity is that of one frozen domain. So a dopant or strain that makes it more polar can lower it here, and yet raise it at room temperature, by bringing the Curie point nearer. No such permittivity has a check against measurements. Of the checks against measurements that bear on such cells, r²SCAN+rVV10 passed 1 and missed 2, as the members' records say. None was of a superlattice. Undoped rutile TiO₂ is much too soft here. Its permittivity in r²SCAN+rVV10 is about 270 along a and 440 along c, against a measured 90 and 167 at room temperature, and 115 and 251 at 4 K (Samara and Peercy). So it probably turns polar too readily with strain or dopants. In PBEsol even the stress-free crystal distorts, by its vibration at (½, ½, ¼), which the real one doesn't."], "members": [{"note": "Its own record lists a doubt.", "r²SCAN+rVV10": 2.4, "PBEsol": 2.2, "LDA": 3.1}, {"note": "By formal charges, its ions' shifts give a polarisation in µC/cm² of 9.7 in r²SCAN+rVV10, 18.9 in PBEsol and 0 in the LDA. Its own record lists a doubt.", "r²SCAN+rVV10": 4.2, "PBEsol": 9.1, "LDA": 0.5}]}, {"quantity": "the permittivity between fields of ±1 MV/cm normal to the layers", "methods_and_checks": ["DFT in VASP at 0 K, in small ordered cells, from structures that the learned potential PET-MAD proposed. Each functional has its own relaxations. Of the checks against measurements that bear on such cells, r²SCAN+rVV10 passed none and missed 1, as the members' records say. None was of a superlattice."], "members": [{"note": "Its own record lists a doubt.", "r²SCAN+rVV10": 251.0, "PBEsol": 283.0, "LDA": 235.0}, {"note": "Its own record lists a doubt.", "r²SCAN+rVV10": 105.0, "PBEsol": 91.7, "LDA": 106.0}]}, {"quantity": "the gap, in eV", "methods_and_checks": ["DFT in VASP at 0 K, in small ordered cells, from structures that the learned potential PET-MAD proposed. Each functional has its own relaxations, but for the hybrids and any G₀W₀, which are on the r²SCAN+rVV10 structures. Of the checks against measurements that bear on such cells, HSE06 passed 1 and missed none, as the members' records say. None was of a superlattice."], "members": [{"note": "Its own record lists a doubt.", "r²SCAN+rVV10": 2.37, "PBEsol": 2.03, "LDA": 1.97, "HSE06": 3.58, "dielectric-dependent hybrid": 3.29}, {"note": "Its own record lists a doubt.", "r²SCAN+rVV10": 2.36, "PBEsol": 2.06, "LDA": 1.94, "HSE06": 3.55, "dielectric-dependent hybrid": 3.24}]}]}